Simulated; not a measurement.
{"formula": "Bi4In2S9", "space_group": "P-3c1", "property": "point defect", "of": {"defect": "S vacancy", "site": ["S", "6f", 0.2833, 0, 0.25]}, "method": {"name": "HSE06 supercell at one k-point, with the atoms held where r²SCAN+rVV10 left them after a search in PBEsol, and corrected for its size", "program": "VASP 6.6.1, with our DFT code for the band gap and the permittivities, and pydefect 0.10.1 for the correction", "known_error": "Seven anion vacancies' levels were 0.5 eV from measured ones on average."}, "notes": ["The remaining notes are on the crystal's structure and ground state.", "The ground state's band edges weren't searched for again with spin–orbit coupling, so its gap with that may be too wide. The ground state's two gaps alone don't show whether spin–orbit coupling has inverted the bands.", "Without spin–orbit coupling, the gap in r²SCAN+rVV10 of a compound of Pb, Bi or Po can be far wider than the real one, as it is in PbTe and Bi₂Te₃.", "With spin–orbit coupling a gap in r²SCAN+rVV10 is usually too narrow, unless the bands are inverted, so it needn't be nearer the real one than the gap without."], "caution": "Some of these results are doubtful; see the notes after them.", "values": {"host_band_gap_eV": 1.26, "stable_charges": [2, 0], "further_charges_may_be_stable": true, "transition_levels": [{"charges": "+2/0", "above_valence_band_eV": 1.07, "below_conduction_band_eV": 0.18}]}, "structure": {"cell": {"a": 6.896, "c": 18.559}, "sites": [["Bi", "4d", "1/3", "2/3", 0.02], ["Bi", "4d", "1/3", "2/3", 0.3137], ["In", "4c", 0, 0, 0.1509], ["S", "6f", 0.2833, 0, 0.25], ["S", "12g", 0.0316, 0.348, 0.9142]], "relaxed_in": "r²SCAN+rVV10", "starting_structure": "a calculated one from the Alexandria database"}, "ground_state": {"method": "r²SCAN+rVV10", "program": "our DFT code", "energy_above_hull_meV_per_atom": 69, "magnetic_order": "none"}, "notes_on_the_results": {"notes": ["Charges from +2 to 0 were calculated, in a supercell of 90 atoms whose images lie 11.9 Å apart. There, at one mean-value k-point, away from Γ, VASP relaxed eight defect structures with PBEsol, and then, with r²SCAN+rVV10, the best at each charge that the defect held. A relaxation stops, often at its first step in the second functional, once it is predicted to gain under 4 meV more in the first or 8 meV in the second, and that gain is counted. One that runs out of steps may have up to 50 meV left. The size correction (after Kumagai and Oba) uses a static permittivity of 36 to 42 by axis. Of two sites it is on the one that is lowest at a charge of +2, by 0.54 eV in PBEsol. Its other charges were started only there, and on another site its levels may differ.", "VASP then ran HSE06 on four of the defect's structures and on the perfect cell, with the atoms held. Those are the states that were stable in r²SCAN or might become so, and the hybrid hasn't tested any other charge. The valence-band top is the perfect cell's highest level, moved by r²SCAN's step from its k-point to the true top, and the gap of 1.3 eV is HSE06's by our DFT code. These values leave out spin–orbit coupling, which narrows the ground state's gap by 0.34 eV.", "As the Fermi level rises through the gap, the defect's charge seems to go from +2 to 0. (+2/0) lies 1.07 eV above the valence-band top and 0.18 eV below the conduction-band bottom. It takes more than one electron at once (negative U), and there the charge +1 lies 0.17 eV higher by a hydrogen-like estimate. No negative state was found to be stable in the gap.", "Counting from the valence-band top, the study from r²SCAN+rVV10's energies, in the same gap, has (+2/0) at 0.96 eV.", "At a charge of +2, its 2 nearest In (at first 2.68 Å away) move about 0.25 Å outwards, and its 2 nearest Bi (at first 2.76 Å away) move by under 0.05 Å on average. At a charge of 0, its 2 nearest In (at first 2.68 Å away) move about 0.25 Å outwards, and its 2 nearest Bi (at first 2.76 Å away) move about 0.55 Å inwards.", "No run was made at a negative charge, since the search stops where PBEsol shows no level of the defect's own for more electrons, so such a state isn't ruled out.", "The study in r²SCAN has these doubts, which the hybrid hasn't tested. A separate search, for the crystal's doping limits, found this defect lower, with a formation energy at the valence-band top of 3.43 eV at a charge of −2, though perhaps on another site. So a stable charge or a level may be missing or wrong here."]}, "run_times": {"this_property": ["Our DFT code, r²SCAN single point (30 atoms, 36 k-points): 43 s on 4 vCPUs (Intel Xeon Platinum 8259CL).", "Our DFT code, r²SCAN single point (30 atoms, 72 k-points): 13 s on 16 vCPUs (AMD EPYC).", "Our DFT code, r²SCAN single point with band energies, 2 runs (30 atoms, 36 k-points): 11 s (bands at 4 k-points) and 26 s (bands at 48 k-points) on 16 vCPUs (AMD EPYC).", "Our DFT code, HSE06 single point (30 atoms, 36 k-points): 3.1 min on 32 vCPUs (AMD EPYC).", "Our DFT code, r²SCAN single point with band energies (30 atoms, 36 k-points, bands at 4 k-points): 18 s on 4 vCPUs (AMD EPYC 9R45).", "Our DFT code, r²SCAN DFPT Γ-point phonons, permittivity and Born charges with their ground state (30 atoms, 36 k-points, further k-points of its own for the field's response): 11 s on one H100 GPU.", "pydefect, finite-size charge corrections, 18 runs: 2 to 8 s each on 4 vCPUs, summing to 60 s.", "Its runs, timed or not, include those on the perfect crystal, and the semilocal search for the defect's structures."]}}